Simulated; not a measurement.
{"formula": "CdV2(P2O7)2", "space_group": "P-1", "property": "dielectric response", "method": {"name": "r²SCAN+U (U = 1 eV on V) finite displacements for the vibrations and the Born charges, by forces and Berry phases, and HSE06 perturbation theory for the electronic permittivity, at 0 K, in its magnetic order", "program": "dft", "known_error": "In our tests of this method on magnetic insulators in which HSE06 gave a value, most of them with a U, the electronic permittivity was typically 5% from the measured one (12 crystals, whose mean errors reached 10%), and the static one typically 7% (15, many measured at room temperature, whose mean errors reached 21%)."}, "notes": ["Perturbation theory here doesn't take r²SCAN with spin, so the electronic permittivity is HSE06's, on the same structure.", "The indices and the reflectance, at normal incidence, hold well below the gap and above the vibrations, and the polarisability is by Clausius and Mossotti's relation. A single permittivity is a mean over directions, and the single index and the reflectance follow from the mean electronic permittivity. The principal indices are listed lowest first, and the birefringence is their spread.", "Tensors have x along a and y in the plane of a and b, and a Born tensor is that of the atom at its site's listed position, with a row for each direction of the field. An element's sites are numbered in the structure's order.", "The listed frequencies are harmonic, at Γ and transverse, with each degenerate set given once. Stability away from Γ wasn't calculated.", "The remaining notes are on the crystal's structure and ground state.", "In our tests on oxides, the gap in r²SCAN with a U missed measured ones by 0.5 eV on average, and was about as often too wide as too narrow.", "r²SCAN+U can choose the wrong magnetic order, or give one to a crystal that really has none."], "caution": "Some of these results are doubtful; see the notes after them.", "values": {"static_permittivity": 9.98, "electronic_permittivity": 3.05, "ionic_permittivity": 6.94, "refractive_index": 1.75, "principal_refractive_indices": [1.7, 1.744, 1.79], "birefringence": 0.09, "reflectance_below_the_gap": 0.074, "electronic_polarisability_Å3_per_formula_unit": 24.2, "static_permittivity_tensor": [[12.6, -2.49, 1.25], [-2.49, 9.05, -0.95], [1.25, -0.95, 8.32]], "electronic_permittivity_tensor": [[3.07, 0, -0.15], [0, 3.04, -0.03], [-0.15, -0.03, 3.02]], "born_charges_e": [{"site": "Cd", "mean": 2.54, "tensor": [[2.22, -0.12, -0.37], [-0.09, 2.89, -0.19], [-0.1, -0.14, 2.52]]}, {"site": "V1", "mean": 4.05, "tensor": [[4.05, -0.39, -0.46], [0.11, 4.17, -0.27], [-1.29, -0.26, 3.93]]}, {"site": "V2", "mean": 3.6, "tensor": [[4.0, 0.09, -1.16], [-0.05, 3.25, -0.32], [-0.1, 0, 3.55]]}, {"site": "P1", "mean": 4.16, "tensor": [[4.24, 0.38, 0.02], [0.02, 4.22, -0.33], [-0.45, -0.73, 4.02]]}, {"site": "P2", "mean": 3.93, "tensor": [[4.22, -0.07, -0.1], [-0.09, 3.86, 0.6], [-0.13, 0.64, 3.7]]}, {"site": "O1", "mean": -2.01, "tensor": [[-1.24, -0.44, 0.31], [-0.46, -2.55, 1.37], [0.45, 1.32, -2.24]]}, {"site": "O2", "mean": -1.85, "tensor": [[-2.02, 0.13, -0.7], [0.15, -1.68, -0.08], [-0.7, -0.01, -1.87]]}, {"site": "O3", "mean": -1.78, "tensor": [[-2.15, -0.7, -0.07], [-0.73, -1.45, -0.16], [-0.06, -0.1, -1.74]]}, {"site": "O4", "mean": -1.92, "tensor": [[-1.47, 0.89, 0.02], [0.88, -3.11, -0.22], [0.16, -0.32, -1.18]]}, {"site": "O5", "mean": -1.92, "tensor": [[-2.72, -0.57, 1.03], [-0.42, -1.23, 0.37], [1.06, 0.46, -1.79]]}, {"site": "O6", "mean": -1.92, "tensor": [[-2.39, 0.73, 1.05], [0.8, -1.49, -0.74], [1.04, -0.56, -1.87]]}, {"site": "O7", "mean": -1.79, "tensor": [[-1.63, -0.14, -0.57], [-0.14, -1.72, -0.41], [-0.63, -0.5, -2.02]]}], "infrared_active_frequencies_cm-1": [43, 102, 114, 124, 170, 188, 207, 227, 234, 257, 269, 291, 312, 321, 351, 373, 413, 448, 448, 491, 525, 542, 579, 613, 621, 743, 943, 986, 1020, 1057, 1090, 1161, 1188], "permittivity_that_each_adds": [2.53, 0.41, 0.19, 0.21, 0.02, 0.02, 0.07, 0.13, 0.02, 0.11, 0.07, 0.29, 0.37, 0.42, 0.35, 0.0, 0.08, 0.09, 0.27, 0.01, 0.05, 0.23, 0.04, 0.04, 0.07, 0.01, 0.11, 0.17, 0.09, 0.18, 0.08, 0.05, 0.14], "other_optical_frequencies_cm-1": [92, 120, 163, 179, 192, 205, 228, 262, 318, 342, 406, 414, 447, 485, 510, 516, 558, 578, 624, 747, 904, 1005, 1025, 1056, 1107, 1162, 1282], "highest_polar_longitudinal_frequency_cm-1": 1311}, "structure": {"cell": {"a": 4.794, "b": 7.005, "c": 7.794, "alpha": 89.22, "beta": 87.81, "gamma": 73.06}, "sites": [["Cd", "1a", 0, 0, 0], ["V", "1b", 0, 0, 0.5], ["V", "1e", 0.5, 0.5, 0], ["P", "2i", 0.0323, 0.3847, 0.248], ["P", "2i", 0.3864, 0.2088, 0.7211], ["O", "2i", 0.076, 0.2224, 0.3786], ["O", "2i", 0.105, 0.6681, 0.9149], ["O", "2i", 0.1805, 0.0764, 0.7321], ["O", "2i", 0.1991, 0.4284, 0.6691], ["O", "2i", 0.3093, 0.4405, 0.2082], ["O", "2i", 0.3876, 0.8437, 0.4215], ["O", "2i", 0.492, 0.7768, 0.1011]], "relaxed_in": "r²SCAN+U (U = 1 eV on V)", "starting_structure": "a measured one from the Crystallography Open Database"}, "ground_state": {"method": "r²SCAN+U", "program": "dft", "energy_above_hull_meV_per_atom": 0, "magnetic_order": "ferromagnetic", "kind_of_order_is_decided_in_this_method": false}, "notes_on_the_results": {"notes": ["Those differ slightly, which adds to the error of any difference between the runs, and can by itself fail a check.", "Of the 6.94 that the ions add to the mean permittivity, 2.53 comes from the vibration at 43 cm⁻¹ (kinetic energy 78% Cd and 12% O). The polar vibrations' mean frequency, weighted by what each adds and taken over inverse squares, is 69 cm⁻¹.", "The lowest optical vibration's kinetic energy is 78% Cd and 12% O, and the highest one's 65% O and 35% P.", "Where the gap without exact exchange is narrow or closed, as it is here, HSE06's electronic permittivity can be far off.", "The structure's symmetry forbids piezoelectricity.", "For comparison, the crystal was relaxed again and calculated wholly in PBEsol, with a U of 2.4 eV on V. Its volume there is 0.2% larger. Its gap on the k-mesh is then 1.42 eV. That gives a mean electronic permittivity of 3.51 and a static one of 13.8, with the lowest vibration at 29 cm⁻¹. That relaxation, and any run in PBEsol with phonons or Berry phases, count in this record's times, but not in its values.", "The remaining notes are on the crystal's structure and ground state.", "The magnetic order is undecided, since the lowest states are too close to rank with confidence.", "The gap depends on the order: in r²SCAN+U and on the same k-points, another state, with opposed spins and no net moment, has a gap that is 0.17 eV wider."]}, "run_times": {"this_property": ["r²SCAN+U finite-difference Γ-point phonons with their ground state (21 atoms, 96 k-points, spin-polarised): 26 min on 16 vCPUs (Intel Xeon).", "r²SCAN+U single point with Berry-phase polarisation, 64 runs (21 atoms, 240 k-points, spin-polarised): 56 s to 1.8 min each on 16 vCPUs, summing to 81 min.", "HSE06 single point (21 atoms, 36 k-points, spin-polarised): 8.0 min on 16 vCPUs (AMD EPYC).", "HSE06 DFPT permittivity and Born charges with their ground state (21 atoms, 36 k-points, further k-points of its own for the field's response, spin-polarised): 7.0 min on 32 vCPUs (AMD EPYC).", "r²SCAN+U finite-difference Γ-point phonons with their ground state (21 atoms, 420 k-points, spin-polarised): 2.7 h on 16 vCPUs (AMD EPYC).", "PBEsol+U single point, 4 runs (21 atoms, spin-polarised): from 11 s (24 k-points, light settings) to 26 s (48 k-points) on 4 vCPUs (AMD EPYC), summing to 74 s.", "PBEsol+U single point (21 atoms, 168 k-points, spin-polarised): 19 s on 16 vCPUs (AMD EPYC).", "PBEsol+U search for the lowest filling of the orbitals, 2 runs (21 atoms, 12 k-points, spin-polarised, light settings): 10 to 54 s each on 4 vCPUs (AMD EPYC).", "PBEsol+U relaxation (21 atoms, 48 k-points, spin-polarised, 7 steps): 17 s on 16 vCPUs (AMD EPYC).", "PBEsol+U single point with band energies, 2 runs (21 atoms, 168 k-points, spin-polarised): 20 s (bands at 38 k-points) and 30 s (bands at 157 k-points) on 16 vCPUs (AMD EPYC).", "PBEsol+U DFPT Γ-point phonons, permittivity and Born charges with their ground state (21 atoms, 96 k-points, further k-points of its own for the field's response, spin-polarised): 4.7 min on 16 vCPUs (AMD EPYC).", "Together these used 80 vCPU-hours."]}}